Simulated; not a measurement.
{"formula": "ZnS", "space_group": "P6_3mc", "property": "the elastic constants, and the bulk, shear and Young's moduli", "method": {"name": "small strains, starting from the crystal as relaxed in BLYP", "program": "our DFT code", "run_in": "BLYP", "as_run": ["Our DFT code strained the relaxed crystal, in BLYP."], "in_general": "The cell is strained slightly along each independent direction, its atoms are relaxed, and the elastic constants are read from the stresses, in the ground state's own method and magnetic order. The moduli are Hill's means for a dense polycrystal at 0 K. They say how a perfect crystal gives at first, and nothing of when it yields or breaks. Our DFT code, VASP or ABINIT gives the forces and stresses, and our own scripts fit the constants to them. Outside our DFT code they also relax the atoms, and they correct VASP's stress for its cutoff."}, "notes": ["Our DFT code strained the relaxed crystal, in BLYP."], "structure": {"cell": {"a": 3.914, "c": 6.422}, "sites": [["Zn", "2b", "1/3", "2/3", 0], ["S", "2b", "1/3", "2/3", 0.3745]], "relaxed_in": "BLYP", "starting_structure": "a measured one from the Crystallography Open Database"}, "values": {"bulk_modulus_in_GPa": 60, "shear_modulus_in_GPa": 32, "Young's_modulus_in_GPa": 82}, "notes_on_the_results": {"notes": ["Elastic constants in GPa (atoms relaxed under strains of about 1%, x along a and y in the plane of a and b): C₁₁ = 106, C₁₂ = 42.5, C₁₃ = 30.3, C₃₃ = 123, C₄₄ = 27.5.", "A polycrystal, by Hill's mean: bulk modulus 60.1 GPa, shear modulus 32.3 GPa, Young's modulus 82.1 GPa, Poisson's ratio 0.27."]}, "run_times": {"this_calculation": ["Our DFT code, BLYP relaxation in a fixed cell for the elastic constants, 4 runs (4 atoms, 320 k-points, 3 steps): 5 to 30 s each on 4 vCPUs (Intel Xeon), summing to 62 s."]}}